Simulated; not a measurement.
{"formula": "Pt6CuGa2", "space_group": "P4_2/mnm", "property": "Bader charges", "method": {"name": "r²SCAN, with Bader's analysis of the density", "program": "our DFT code", "known_error": "In our tests on over 100 crystals, our DFT code's and VASP's mean charges of an element differed by 0.01 e in the median, and by about 0.3 e at most, in perchlorates, where our DFT code's match a calculation with all the electrons."}, "notes": ["Sites are numbered by element in the order of the structure's list, and are given only where an element's atoms differ by 0.05 e or more.", "A Bader charge is not an oxidation state: in a salt it's usually smaller, and in an alloy it also counts how the atoms share the space.", "Our own script averages the atoms' charges, and gives any maximum of the density on a bond between two like atoms of a non-metal or metalloid to those atoms.", "Electrons between the atoms, as in an electride, count as an atom's unless the density has a maximum there.", "The values leave out spin–orbit coupling."], "structure": {"cell": {"a": 7.995, "c": 4.107}, "sites": [["Pt", "4f", 0.3646, 0.3646, 0], ["Pt", "8i", 0.0112, 0.3257, 0], ["Cu", "2a", 0, 0, 0], ["Ga", "4g", 0.3125, 0.6875, 0]], "relaxed_in": "r²SCAN", "starting_structure": "a calculated one from the Alexandria database"}, "values": {"mean_charges_e": {"Pt": -0.39, "Cu": 0.4, "Ga": 0.96}, "charges_of_unlike_sites_e": {"Pt1": -0.43, "Pt2": -0.36}, "mean_basin_volumes_Å3": {"Pt": 16.9, "Cu": 9.7, "Ga": 10.1}}, "ground_state": {"method": "r²SCAN", "program": "our DFT code", "energy_above_hull_meV_per_atom": 59, "magnetic_order": "none"}, "run_times": {"this_property": ["Our DFT code, r²SCAN single point with Bader charges (18 atoms, 350 k-points): 66 s on 4 vCPUs (Intel Xeon)."]}}